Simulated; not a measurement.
{"formula": "C12H15NO2", "space_group": "P2_1", "property": "spin–orbit splittings at the band edges", "method": {"name": "r²SCAN with spin–orbit coupling", "program": "dft", "known_error": "In our tests on 11 semiconductors with no atom heavier than tellurium, r²SCAN's split-off energies were typically 5% under the measured ones (in Carrier and Wei, arXiv:cond-mat/0403409), while its gaps are usually too narrow, and its spin splittings have had only one test against measurement (Sakano et al., arXiv:1205.3005)."}, "notes": ["The bands, and so the gap, were made self-consistent with spin–orbit coupling, with no atom moved.", "Coordinates of k are in the reciprocal axes of the conventional cell.", "The remaining notes are on the crystal's structure and ground state.", "In a crystal of molecules, the gap in r²SCAN+rVV10 was typically 35 to 45% narrower than by G₀W₀ in our tests."], "structure": {"cell": {"a": 6.055, "b": 7.269, "c": 11.166, "beta": 97.67}, "sites": [["C", "2a", 0.0077, 0, 0.4981], ["C", "2a", 0.0673, 0.0985, 0.3007], ["C", "2a", 0.0748, 0.5282, 0.6227], ["C", "2a", 0.0618, 0.6195, 0.1692], ["C", "2a", 0.1005, 0.5111, 0.0571], ["C", "2a", 0.2016, 0.6631, 0.8715], ["C", "2a", 0.2279, 0.0418, 0.5418], ["C", "2a", 0.2864, 0.1446, 0.3428], ["C", "2a", 0.2831, 0.6672, 0.2447], ["C", "2a", 0.3662, 0.1156, 0.4641], ["C", "2a", 0.4364, 0.7679, 0.1685], ["C", "2a", 0.4663, 0.6578, 0.0557], ["H", "2a", 0.0305, 0.2455, 0.8581], ["H", "2a", 0.0422, 0.0367, 0.7786], ["H", "2a", 0.0548, 0.9828, 1.0006], ["H", "2a", 0.1006, 0.4409, 0.4422], ["H", "2a", 0.1791, 0.3793, 0.0851], ["H", "2a", 0.2456, 0.4941, 0.6565], ["H", "2a", 0.2551, 0.7502, 0.3228], ["H", "2a", 0.2908, 0.0136, 0.6354], ["H", "2a", 0.3944, 0.1969, 0.2807], ["H", "2a", 0.3635, 0.539, 0.2791], ["H", "2a", 0.3682, 0.904, 0.1428], ["H", "2a", 0.3995, 0.2892, 0.7793], ["H", "2a", 0.4466, 0.029, 0.9174], ["H", "2a", 0.4384, 0.233, 1.0044], ["H", "2a", 0.5378, 0.1502, 0.4968], ["O", "2a", 0.0081, 0.1065, 0.1762], ["O", "2a", 0.3217, 0.7533, 0.8143], ["N", "2a", 0.2505, 0.6107, 0.9876]], "relaxed_in": "r²SCAN+rVV10", "starting_structure": "a measured one from the Crystallography Open Database"}, "values": {"r²SCAN_gap_without_the_coupling_eV": 4.47, "r²SCAN_gap_with_the_coupling_eV": 4.47, "valence_top_at": "zone-boundary point k = (0.5, 0, 0)", "conduction_bottom_at": "zone-boundary point k = (0.5, 0, 0)", "valence_spin_splitting_meV": 0, "valence_spin_splitting_coefficient_α_eV_Å": "under 0.05", "conduction_spin_splitting_meV": 0, "conduction_spin_splitting_coefficient_α_eV_Å": "under 0.05"}, "ground_state": {"method": "r²SCAN+rVV10", "program": "dft", "energy_above_hull_meV_per_atom": 141, "magnetic_order": "none"}, "notes_on_the_results": {"notes": ["Without the coupling, neither edge is a threefold level that lies clear of the other bands, so no split-off energy is given.", "Spins at the valence edge: the band's two branches lie within 1 meV of each other. Near the zone-boundary point k = (0.5, 0, 0) they have no splitting that is linear in k, or one with a coefficient under 0.05 eV Å.", "Spins at the conduction edge: the band's two branches lie within 1 meV of each other. Near the zone-boundary point k = (0.5, 0, 0) they have no splitting that is linear in k, or one with a coefficient under 0.05 eV Å.", "The remaining notes are on the crystal's structure and ground state.", "Its volume ends 9% smaller than in the measured structure from which it began. The calculation leaves out thermal and zero-point expansion."]}, "run_times": {"this_property": ["r²SCAN single point, 2 runs (60 atoms): 8 s (24 k-points) and 23 s (90 k-points) on 16 vCPUs.", "r²SCAN single point with band energies, 2 runs (60 atoms, 24 k-points): 14 s (bands at 23 k-points) and 45 s (bands at 76 k-points) on 16 vCPUs.", "r²SCAN+SOC single point with band energies (60 atoms, 24 k-points, with a search for the band edges over many further k-points): 3.2 min on 16 vCPUs (Intel Xeon).", "Together these used 75 vCPU-minutes."]}}